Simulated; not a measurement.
{"series": "Mo adatoms on α-cristobalite SiO₂(101), with different endings", "what_changes": "the surface's ending", "about": "These values are gathered from the members' own records, and the series may have further members that aren't given here. A pair of members is compared in the methods that have both. The methods disagree on it if two put it in opposite orders, each by more than any stated margin, and it's otherwise too close to tell if one is within that margin. Signs are counted likewise. A percentage is null where the mean size is within the margin. Agreement between methods doesn't show that they're right.", "quantities": [{"quantity": "adsorption energy, in eV", "methods_and_checks": ["Plane-wave PAW in the DFT code. Sites and paths were searched on a learned potential that was corrected to each member's first method, and were converged in every semilocal one, while any hybrid's values are single points. An adsorption energy is from the clean slab and the free atom, and is negative where the atom binds. Against 26 measured adsorption energies of metal atoms, nearly all on metals, r²SCAN+rVV10's median error is 26% (0.53 eV; always guessing the measured median gives 15%), and it binds too strongly in 21. That misses our mark of 10%."], "members": [{"member": "α-cristobalite SiO₂(101) with 4.9 Si–CH₃ per nm²", "note": "Its own record lists a doubt, and the adatom is only metastable on the surface. A rearranged structure has an adsorption energy of -1.00 eV in r²SCAN+rVV10. Its lowest site has opened a bond of the surface's caps.", "r²SCAN+rVV10": -0.853, "rev-vdW-DF2": -1.083, "PBEsol": -1.145, "HSE06+D3(BJ)": -0.928}, {"member": "α-cristobalite SiO₂(101) with 4.9 single silanols per nm²", "note": "Its own record lists a doubt, and the adatom is only metastable on the surface. A rearranged structure has an adsorption energy of -3.33 eV in r²SCAN+rVV10. Its lowest site has opened a bond of the surface's caps.", "r²SCAN+rVV10": -2.112, "rev-vdW-DF2": -2.278, "PBEsol": -2.312, "HSE06+D3(BJ)": -2.126}], "agreement": {"margin": 0.02, "all methods": {"on_each_member's_sign": {"agree": 2, "disagree": 0}, "on_each_pair's_order": {"agree": 1, "disagree": 0}}, "rev-vdW-DF2 against r²SCAN+rVV10": {"on_each_member's_sign": {"agree": 2, "disagree": 0}, "on_each_pair's_order": {"agree": 1, "disagree": 0}, "mean_difference": -0.198, "mean_absolute_difference_as_percent_of_the_mean_size": 13.4, "mean_absolute_difference_in_changes_between_members_as_percent_of_their_mean_size": 5.1}, "PBEsol against r²SCAN+rVV10": {"on_each_member's_sign": {"agree": 2, "disagree": 0}, "on_each_pair's_order": {"agree": 1, "disagree": 0}, "mean_difference": -0.246, "mean_absolute_difference_as_percent_of_the_mean_size": 16.6, "mean_absolute_difference_in_changes_between_members_as_percent_of_their_mean_size": 7.3}, "HSE06+D3(BJ) against r²SCAN+rVV10": {"on_each_member's_sign": {"agree": 2, "disagree": 0}, "on_each_pair's_order": {"agree": 1, "disagree": 0}, "mean_difference": -0.0445, "mean_absolute_difference_as_percent_of_the_mean_size": 3.0, "mean_absolute_difference_in_changes_between_members_as_percent_of_their_mean_size": 4.8}}}]}